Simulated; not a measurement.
{"formula": "CeOs4P12", "space_group": "Im-3", "property": "orbital make-up of the electronic states", "method": {"name": "r²SCAN, with Löwdin's projections of the states", "program": "our DFT code", "known_error": "In our tests on 61 crystals, our DFT code and VASP agreed within 0.05 eV on a centre and 1 point on a share nine times in ten, but another choice of orbitals often changes a share by 10 to 60% of itself, and typically moves a centre by 0.1 eV, or by 0.3 for an early metal's d and 0.7 for a metal's p."}, "notes": ["Our DFT code projects the states on free atoms' orbitals, made orthogonal by Löwdin's method, and our own script averages over energy, so counts and shares are approximate.", "A shell's centre is the mean energy of the middle 80% of its filled states, over all its element's atoms, and its marks are the means around their 10% and 90% points. Its count includes its share of the bonds, so a formally empty shell has one too.", "Energies are from the valence-band top, and states are counted down to −12 eV, or −17 for Ce 5d and P 3p. A shell may have gaps between its marks, so its centre is a mean and needn't be a level. Weight in a distant band can pull a mark far out, and the centre too.", "The shares of the highest filled and the lowest empty state are means over any states that are degenerate with them. Those within 0.3 eV can differ, since a flatter band nearby can outweigh that state.", "The rest of the states lies in shells that aren't named, such as most elements' outer s, or in no orbital, as between the atoms. Most metals' empty p shells aren't projected on, so their neighbours' counts and shares take in part of that weight.", "The d shell of Ce is wide enough to take in part of the neighbours' states, so its weight in the filled states can be too high.", "These states are calculated without spin–orbit coupling, which would split Ce 4f and Os 5d.", "The remaining notes are on the crystal's structure and ground state.", "r²SCAN leaves the 4f electron of trivalent Ce at the Fermi level, which can make an insulator a metal. A partly filled 4f shell has several states in r²SCAN, and a calculation can end in one that is up to 0.1 eV per atom above the lowest.", "In our tests on intermetallic compounds and pnictides of trivalent Ce, HSE06 closed so narrow a gap in about half, and widened it in most others. So the gap in r²SCAN can be too wide as well as too narrow, and the crystal may be a metal.", "r²SCAN can choose the wrong magnetic order, or give one to a crystal that really has none."], "caution": "The crystal's structure or ground state is in some doubt; see the notes after the results.", "structure": {"cell": {"a": 8.09}, "sites": [["Ce", "2a", 0, 0, 0], ["Os", "8c", 0.25, 0.25, 0.25], ["P", "24g", 0, 0.1432, 0.3557]], "relaxed_in": "r²SCAN", "starting_structure": "a calculated one from the Materials Project"}, "values": {"filled_shells": {"Ce 5d": {"electrons_per_atom": 2.2, "centre_eV": -4.33, "lower_mark_eV": null, "upper_mark_eV": -1.0}, "Ce 4f": {"electrons_per_atom": 1.2, "centre_eV": -0.95, "lower_mark_eV": -2.9, "upper_mark_eV": -0.4}, "Os 5d": {"electrons_per_atom": 7.1, "centre_eV": -2.75, "lower_mark_eV": -6.4, "upper_mark_eV": -0.8}, "P 3p": {"electrons_per_atom": 3.4, "centre_eV": -4.16, "lower_mark_eV": -8.8, "upper_mark_eV": -1.1}}, "shares_within_0.3_eV_of_the_valence_band_top_percent": {"Ce 4f": 42, "Os 5d": 29, "P 3p": 24, "Ce 5d": 1, "the rest": 5}, "shares_within_0.3_eV_of_the_conduction_band_bottom_percent": {"Ce 4f": 79, "P 3p": 12, "Os 5d": 6, "the rest": 3}, "shares_of_the_highest_filled_state_percent": {"Os 5d": 70, "P 3p": 24, "the rest": 6}, "shares_of_the_lowest_empty_state_percent": {"Ce 4f": 59, "P 3p": 22, "Os 5d": 12, "the rest": 6}}, "ground_state": {"method": "r²SCAN", "program": "our DFT code", "energy_above_hull_meV_per_atom": 0, "magnetic_order": "antiferromagnetic"}, "notes_on_the_results": {"notes": ["Part of Ce 5d lies far down, among the s bands, which pull its lower mark down to −11.2 eV, so that isn't given as a value.", "The remaining notes are on the crystal's structure and ground state.", "The ground state's band edges weren't searched for again with spin–orbit coupling, so its gap with that may be too wide."]}, "run_times": {"this_property": ["Our DFT code, r²SCAN single point with density of states (34 atoms, 4×4×4 k-mesh, 7×7×7 k-mesh for the density of states, spin-polarised): 48 s on 16 vCPUs (AMD EPYC)."]}}